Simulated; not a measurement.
{"formula": "UI2Br4", "space_group": "P-1", "property": "band gap", "method": {"name": "HSE06, without phonons or spin–orbit coupling, but for the values that name the coupling", "program": "dft", "known_error": ""}, "notes": ["HSE06's band edges were sought on its k-mesh, at points where the ground state's bands lie at or near their edges, and where its own levels pointed to a narrower gap. So a place that symmetry doesn't fix is usually taken from those bands, and is only rough.", "The change that spin–orbit coupling makes to the gap is from HSE06 made self-consistent with it.", "Coordinates of k are in the reciprocal axes of the conventional cell.", "The remaining notes are on the crystal's structure and ground state.", "The ground state's two gaps alone don't show whether spin–orbit coupling has inverted the bands."], "caution": "The crystal's structure or ground state is in some doubt; see the notes after the results.", "values": {"band_gap_eV": 1.72, "gap_type": "indirect", "valence_top_at": "near k = (0.59, 0.29, 0.53)", "conduction_bottom_at": "zone-boundary point k = (0, 0, 0.5)", "least_direct_gap_eV": 1.77, "least_direct_gap_at": "zone-boundary point k = (0.5, 0.5, 0.5)", "band_gap_with_spin_orbit_eV": 1.38, "gap_type_with_spin_orbit": "indirect, but nearly direct", "least_direct_gap_with_spin_orbit_eV": 1.41}, "structure": {"cell": {"a": 7.031, "b": 6.691, "c": 7.595, "alpha": 90.27, "beta": 61.6, "gamma": 60.48}, "sites": [["U", "1a", 0, 0, 0], ["I", "2i", 0.1516, 0.104, 0.2574], ["Br", "2i", 0.1666, 0.2269, 0.7524], ["Br", "2i", 0.4657, 0.5953, 0.7643]], "relaxed_in": "r²SCAN+rVV10", "starting_structure": "a guess, made by putting other elements into another crystal's structure, and relaxing or resizing it with learned potentials"}, "ground_state": {"method": "r²SCAN+rVV10", "program": "dft", "energy_above_hull_meV_per_atom": 99, "band_gap_eV": 0.71, "band_gap_with_spin_orbit_eV": 0.47, "magnetic_order": "none"}, "notes_on_the_results": {"notes": ["The remaining notes are on the crystal's structure and ground state.", "The crystal's relaxation moved far from the starting structure."]}, "run_times": {"this_property": ["HSE06 single point with band energies, 3 runs (7 atoms): from 73 s (3×3×3 k-mesh, bands at 8 k-points) to 3.2 min (60 k-points, bands at 7 k-points) on 16 vCPUs (Intel Xeon), summing to 6.2 min.", "HSE06+SOC single point with band energies (7 atoms, 36 k-points, bands at 4 k-points): 10 min on 16 vCPUs (Intel Xeon).", "Together these used 4.4 vCPU-hours."]}}